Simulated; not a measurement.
{"formula": "LiZnFeF6", "space_group": "P321", "property": "orbital make-up of the electronic states", "method": {"name": "r²SCAN+U (U = 2.5 eV on Fe), with Löwdin's projections of the states", "program": "our DFT code", "known_error": "In our tests on eleven compounds of Cr to Ni, VASP's U, which acts on other orbitals than our DFT code's, gave the d states 1 to 9 points more of the valence edge, in one made the lowest empty state another band's, and moved the d states' centre up by up to 0.4 eV and the anion's p down by up to 0.6 in the five where those were compared, while another choice of orbitals often changes a share by 10 to 60% of itself."}, "notes": ["Our DFT code projects the states on free atoms' orbitals, made orthogonal by Löwdin's method, and our own script averages over energy, so counts and shares are approximate.", "A shell's centre is the mean energy of the middle 80% of its filled states, over all its element's atoms, and its marks are the means around their 10% and 90% points. Its count includes its share of the bonds, so a formally empty shell has one too.", "What a shell has below the lowest energy that is counted, as in the 2s bands of N, O and F, is left out, so its count can be short.", "In our tests against measurement (in arXiv:1505.05245 and arXiv:2007.11150), r²SCAN put the d states of Zn and Cd 1.6 to 3.2 eV too high.", "Energies are from the valence-band top, and states are counted down to −12 eV, or −17 for Zn 3d. A shell may have gaps between its marks, so its centre is a mean and needn't be a level. Weight in a distant band can pull a mark far out, and the centre too.", "The U lowers the filled states of the shell that it acts on and raises the empty ones, so these figures depend on its size.", "The shares of the highest filled and the lowest empty state are means over any states that are degenerate with them. Those within 0.3 eV can differ, since a flatter band nearby can outweigh that state.", "The rest of the states lies in shells that aren't named, such as most elements' outer s, or in no orbital, as between the atoms. Most metals' empty p shells aren't projected on, so their neighbours' counts and shares take in part of that weight.", "The remaining notes are on the crystal's structure and ground state.", "In our tests on five chlorides and bromides, the gap in r²SCAN with a U was up to 1.5 eV too narrow. We have tested no fluoride, whose gap may be several eV too narrow.", "r²SCAN+U can choose the wrong magnetic order, or give one to a crystal that really has none."], "values": {"filled_shells": {"Zn 3d": {"electrons_per_atom": 10.0, "centre_eV": -2.68, "lower_mark_eV": -4.3, "upper_mark_eV": -0.7}, "Fe 3d": {"electrons_per_atom": 5.5, "centre_eV": -5.25, "lower_mark_eV": -6.5, "upper_mark_eV": -1.4}, "F 2p": {"electrons_per_atom": 5.7, "centre_eV": -2.43, "lower_mark_eV": -4.6, "upper_mark_eV": -0.8}}, "shares_within_0.3_eV_of_the_valence_band_top_percent": {"F 2p": 63, "Zn 3d": 22, "Fe 3d": 13, "the rest": 1}, "shares_within_0.3_eV_of_the_conduction_band_bottom_percent": {"Fe 3d": 92, "F 2p": 7, "the rest": 1}, "shares_of_the_highest_filled_state_percent": {"F 2p": 63, "Zn 3d": 23, "Fe 3d": 13, "the rest": 1}, "shares_of_the_lowest_empty_state_percent": {"Fe 3d": 93, "F 2p": 6, "the rest": 1}}, "structure": {"cell": {"a": 8.56, "c": 4.53}, "sites": [["Li", "1a", 0, 0, 0], ["Li", "2d", "1/3", "2/3", 0.4958], ["Zn", "3e", 0.6473, 0, 0], ["Fe", "3f", 0.3146, 0, 0.5], ["F", "6g", 0.1076, 0.5377, 0.2636], ["F", "6g", 0.1095, 0.8858, 0.2392], ["F", "6g", 0.2188, 0.7798, 0.7306]], "relaxed_in": "r²SCAN+U (U = 2.5 eV on Fe)", "starting_structure": "a guess, made by putting other elements into another crystal's structure, and relaxing or resizing it with learned potentials"}, "ground_state": {"method": "r²SCAN+U", "program": "our DFT code", "energy_above_hull_meV_per_atom": 0, "magnetic_order": "antiferromagnetic"}, "run_times": {"this_property": ["Our DFT code, r²SCAN+U single point with density of states (54 atoms, 48 k-points, 384-point k-mesh for the density of states, spin-polarised): 6.2 min on 16 vCPUs (Intel Xeon)."]}}